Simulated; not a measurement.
{"formula": "Sr2FeGaO5", "space_group": "Cmc2_1", "property": "spontaneous polarisation and its reversal", "method": {"name": "r²SCAN+U (U = 2.5 eV on Fe), by the Berry phase along a path from a relaxed non-polar structure, at 0 K", "program": "The DFT code, with our own scripts for that structure, the path, the branch and the barrier", "known_error": "In our tests on 22 ferroelectric phases, the polarisation at 0 K was typically 28% from the one measured at finite temperature and usually too high, by half or more in all five with barriers under 5 meV per atom. At worst it was 6.6 times the measured one in SrBi₂Ta₂O₉ and 3.5 times in Sn₂P₂S₆, or 1.9 and 2.3 times other published values, which we took up only after seeing those misses. No measurement tests the barrier or the field."}, "notes": ["The polarisation is the change from the reference, a non-polar structure halfway to the reversed crystal, on the one branch that the Berry phase follows over 10 points of a path from there to the crystal, which are interpolated and not relaxed. It is the charge that this route carries, and one that moves other atoms, or turns whole molecules, can give another size or the opposite sign.", "The reference was relaxed with its symmetry held, and is given with its own axes, origin and order of sites.", "The shifts of the crystal's sites run from the reference to the crystal, and are measured from the mean of the O atoms.", "The reference is the top of the path. Another route could be easier.", "The ideal field comes from the path's steepest slope of the energy against the polarisation, with the whole crystal turning over at once. Real crystals switch at far lower fields, by moving the walls between domains, if they don't break down first.", "The search went on to far references, which take a large shear, or a shift of over 1.2 Å for some atom or 0.56 Å as a root mean square.", "Of six far references that were found, DFT was given only the two that a learned potential, PET-OMat, chose after relaxing each itself. No value here is the potential's.", "References were sought only in the cell of the crystal's magnetic order. An antipolar order that needs a larger cell wasn't tried, and could lie far lower, even below the crystal.", "The remaining notes are on the crystal's structure and ground state.", "In our tests on oxides, the gap in r²SCAN with a U missed measured ones by 0.5 eV on average, and was about as often too wide as too narrow.", "r²SCAN+U can choose the wrong magnetic order, or give one to a crystal that really has none."], "values": {"spontaneous_polarisation_μC_per_cm2": 49.9, "switching_barrier_upper_bound_meV_per_atom": 148, "polar_well_depth_upper_bound_meV_per_atom": 148, "ideal_switching_field_upper_bound_MV_per_cm": 72.1, "its_components_along_the_axes_μC_per_cm2": {"c": 50.0}, "quanta_between_branches_μC_per_cm2": {"c": 69.4}, "shifts_along_the_polarisation_Å": {"Sr1": 0.33, "Sr2": 0.3, "Fe": 0.01, "Ga": 0.76, "O1": -0.18, "O2": 0.04, "O3": 0.09, "O4": 0.24, "O5": -0.19}, "reference_band_gap_eV": 1.56, "reference_energy_above_the_crystal_meV_per_atom": 148, "reference_structure": {"space_group": "Cmcm", "cell": {"a": 3.281, "b": 15.054, "c": 9.766}, "sites": [["Sr", "8f", 0, 0.3913, 0.0613], ["Fe", "4c", 0, 0.7201, 0.25], ["Ga", "4c", 0, 0.0712, 0.25], ["O", "4a", 0, 0, 0], ["O", "4c", 0, 0.521, 0.25], ["O", "4c", 0, 0.8389, 0.25], ["O", "8f", 0, 0.1783, 0.1252]]}}, "structure": {"cell": {"a": 3.233, "b": 14.272, "c": 10.26}, "sites": [["Sr", "4a", 0, 0.1103, 0], ["Sr", "4a", 0, 0.1336, 0.3745], ["Fe", "4a", 0, 0.2206, 0.6579], ["Ga", "4a", 0, 0.4431, 0.2305], ["O", "4a", 0, 0.0518, 0.6397], ["O", "4a", 0, 0.2866, 0.0359], ["O", "4a", 0, 0.3159, 0.29], ["O", "4a", 0, 0.3504, 0.6803], ["O", "4a", 0, 0.4995, 0.8883]], "relaxed_in": "r²SCAN+U (U = 2.5 eV on Fe)", "starting_structure": "a calculated one from the Alexandria database"}, "ground_state": {"method": "r²SCAN+U", "program": "dft", "energy_above_hull_meV_per_atom": 74, "magnetic_order": "antiferromagnetic"}, "notes_on_the_results": {"notes": ["The path has a gap at every point that was calculated.", "A far one, in space group Pmma, lies 200 meV per atom above the crystal. It gives no polarisation, since its moments aren't the crystal's.", "A far one, in space group Pmma, lies 230 meV per atom above the crystal. It gives no polarisation, since its moments aren't the crystal's."]}, "run_times": {"this_property": ["r²SCAN+U relaxation, 6 runs (36 atoms, spin-polarised): from 15 s (3×3×3 k-mesh, 2 steps) to 87 s (24 k-points, 13 steps) on 16 vCPUs (Intel Xeon), summing to 4.8 min.", "r²SCAN+U single point, 2 runs (36 atoms, spin-polarised): 35 s (80 k-points) and 2.1 min (96 k-points) on 16 vCPUs (Intel Xeon).", "r²SCAN+U single point with band energies, 6 runs (36 atoms, spin-polarised): from 38 s (96 k-points, bands at 60 k-points) to 2.0 min (72 k-points, bands at 96 k-points) on 16 vCPUs, summing to 5.9 min.", "r²SCAN+U single point with Berry-phase polarisation, 12 runs (36 atoms, 48 k-points, spin-polarised): 15 to 64 s each on 16 vCPUs, summing to 8.3 min.", "The learned potential PET-OMat, screening of polarisation-switching paths (36 atoms, 6 paths): 74 s on 4 vCPUs (AMD EPYC).", "Together these used 5.9 vCPU-hours."]}}